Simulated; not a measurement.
{"material": "amorphous SiO₂/largely crystalline HfO₂ with an oxide layer of 75% Pb and 25% V", "family": "dipole layers between amorphous silica and largely crystalline hafnia", "design": {"dopant": "Pb", "codopant": "V", "share": 25}, "added_cations_1e14_per_cm2": {"Pb": 5.44, "V": 1.81}, "method": "Learned potentials made this structure. NEP89 quenched the two films, and PET-MAD relaxed them, and then, with every mass set to 25 u, melted the middle of the stack at 5000 K, held it at 3200 K for 4.5 ps, cooled it to 1400 K in 9 ps and then to 100 K, and relaxed it. r²SCAN at 500 eV (PAW, Γ point, dipole correction) then relaxed it for up to 12 steps, towards 0.12 eV/Å. Atoms tagged 0 stayed where the potentials put them, and those tagged 2 moved as one body. The undoped stacks' and crystalline oxides' values were calculated beforehand in the DFT code, with the same PAW files. A threshold shift is the vacuum step of a blank, which is the same stack with a layer of HfO₂, less this stack's.", "check_against_measurements": "This method missed its check: for six elements, differences between mean shifts were 0.32 V off, where 0.25 was allowed and predicting no change gives 0.44. That supports a large change's direction, and not its size. The other quantities are unchecked. No measured shift was compared for Pb. No measured shift was compared for V.", "limits": "There is no silicon channel, gate metal or fixed charge, and the layer was put at the interface by hand. The potentials have no explicit long-range electrostatics. PET-MAD's energies favour large dipoles more than r²SCAN's do, so it probably exaggerates differences between layers. The slab's free faces can set its gap. The melt's height is fixed by an assumed volume for each oxide, which the added thickness mostly repeats.", "note": "This is one small glass. Its step scatters from glass to glass by 0.6 to 1.2 V, depending on the layer, so only the mean of many is a prediction. A state's shares are as the DFT code divides it among the atoms, and another division would give other shares.", "zero_of_the_shifts": "The blank only adds HfO₂ to HfO₂, which should shift nothing, yet its vacuum step lies 0.26 ± 0.05 V from that of the stack with no layer, for an unknown cause. So the zero of these shifts is unsure by about that much, and those from the blank were mostly more negative than the measured ones.", "threshold_shift_of_all_cells_V": {"mean": -0.784, "standard_error": 0.07, "cells": 127, "mean_from_the_stack_with_no_layer": -0.523}, "r2SCAN": {"vacuum_step_hafnia_less_silica_eV": -1.766, "slab_gap_eV": 2.757, "highest_filled_state_shares": {"O": 0.94, "Si": 0.05, "Hf": 0.0, "Pb": 0.01, "V": 0.0}, "lowest_empty_state_shares": {"O": 0.28, "Si": 0.0, "Hf": 0.02, "Pb": 0.03, "V": 0.67}, "threshold_shift_V": 0.07, "largest_force_left_eV_per_angstrom": 0.053, "dopants": {"Pb": {"effective_coordination_number": 3.32, "oxygen_bond_angstrom": 2.342, "share_of_its_oxygens_on_Si": 0.24, "share_of_its_oxygens_on_Hf": 0.53}, "V": {"effective_coordination_number": 3.91, "oxygen_bond_angstrom": 1.709, "share_of_its_oxygens_on_Si": 0.12, "share_of_its_oxygens_on_Hf": 0.38}}, "Si_O_Si_bridges": 47, "oxygens_on_one_Si": 3, "O_O_bonds": 0}, "structure_from_the_learned_potentials": {"cell_angstrom": [10.5, 10.5, 30.0], "elements": "O O O O O Si Si O O O O O O O Si O O Si O O O Si Si Si Si O O Si O O O Si O Si O O O O O O O Si O O O Si O Si O O Si Si O O Si O Si O O Si Si O O O Si O Si O O Si O Si O O O O Hf Hf O Hf Hf O O O O O O O O Hf O O Hf Hf O Hf O Hf Hf O O O Hf O Hf Hf O Hf O Hf O O O O Hf O Hf Hf O Hf O Hf O Hf O O O O O O O O O O O O O O O Hf Hf Hf O O Pb V Pb O O O Pb V O Pb Pb O O O Pb O O O O", "tags": "0001000011000001111000010111010011111001001001101011111011010011100111102112122122111112222121222111112112221121221212221112111222121122212121121111111111111111111", "positions_angstrom": [[8.595, 2.858, 5.363], [7.49, 2.323, 7.673], [4.572, 2.184, 7.957], [4.736, 6.589, 12.119], [8.938, 7.068, 8.614], [7.246, 3.088, 6.264], [4.482, 1.883, 6.368], [7.182, 4.684, 6.546], [7.836, 3.393, 11.959], [4.916, 0.156, 9.5], [0.291, 10.341, 8.027], [3.583, 8.041, 5.911], [9.866, 8.601, 6.321], [5.073, 6.066, 6.475], [10.054, 2.414, 5.965], [10.309, 4.665, 11.785], [2.311, 5.886, 12.098], [4.885, 1.762, 9.461], [3.678, 2.225, 10.45], [5.875, 2.416, 5.684], [7.478, 7.368, 6.513], [3.532, 6.531, 6.515], [8.811, 2.454, 8.595], [5.506, 7.839, 11.468], [6.568, 6.095, 7.05], [8.965, 3.684, 9.606], [2.51, 10.039, 10.601], [3.735, 2.339, 12.07], [2.935, 6.519, 8.036], [3.48, 4.985, 10.039], [10.207, 0.818, 5.627], [3.209, 9.513, 6.498], [7.64, 4.724, 18.916], [7.482, 8.699, 13.714], [0.165, 7.308, 11.802], [2.774, 1.182, 12.692], [8.993, 1.136, 9.509], [2.65, 5.409, 5.701], [6.499, 6.269, 8.67], [6.274, 2.368, 10.05], [4.184, 0.282, 6.123], [2.167, 3.931, 6.242], [1.016, 5.771, 9.764], [8.343, 9.506, 8.14], [10.048, 2.59, 7.575], [7.679, 6.749, 9.673], [5.366, 2.09, 12.472], [9.527, 10.202, 9.037], [8.2, 5.754, 10.808], [0.786, 3.398, 5.539], [3.86, 5.198, 11.652], [2.302, 10.148, 12.223], [9.816, 9.332, 10.358], [4.424, 8.351, 10.372], [0.875, 5.9, 11.396], [2.064, 4.099, 7.877], [3.719, 9.569, 9.608], [3.177, 9.157, 13.123], [1.741, 9.798, 5.903], [8.883, 4.331, 11.079], [8.673, 8.107, 7.345], [3.147, 9.31, 8.101], [8.812, 8.816, 12.805], [6.081, 8.796, 12.76], [10.129, 8.821, 11.856], [3.262, 2.797, 5.838], [2.335, 5.307, 8.947], [6.913, 7.826, 10.615], [7.452, 9.8, 14.884], [6.277, 3.131, 11.496], [0.714, 9.856, 12.516], [0.245, 10.005, 6.437], [3.929, 2.773, 24.57], [5.029, 2.811, 20.909], [5.111, 4.55, 18.958], [1.487, 2.772, 24.631], [8.949, 0.972, 20.451], [2.636, 4.522, 24.205], [9.137, 8.021, 22.617], [0.96, 9.679, 19.166], [0.048, 6.271, 23.107], [9.177, 9.777, 24.567], [5.024, 6.274, 20.913], [2.529, 6.296, 20.595], [2.277, 8.082, 18.767], [0.333, 9.685, 17.168], [2.526, 1.009, 18.658], [9.177, 2.776, 24.569], [6.735, 2.774, 24.624], [2.635, 1.021, 24.204], [6.416, 1.024, 22.806], [7.552, 8.07, 19.007], [7.882, 4.523, 24.198], [3.71, 4.537, 20.454], [1.487, 9.77, 24.63], [0.05, 2.773, 23.101], [9.139, 1.03, 22.613], [1.034, 2.842, 19.247], [3.778, 1.049, 20.488], [5.275, 1.033, 19.032], [7.73, 6.28, 20.804], [10.275, 4.482, 18.933], [2.636, 8.02, 24.207], [5.395, 5.132, 15.109], [1.065, 6.318, 19.143], [5.298, 6.274, 23.097], [6.412, 4.524, 22.807], [7.883, 8.023, 24.199], [7.862, 0.488, 18.638], [6.309, 2.866, 18.999], [3.889, 1.024, 22.619], [7.736, 9.801, 20.898], [6.736, 6.274, 24.622], [3.929, 9.776, 24.576], [8.89, 7.995, 20.556], [3.887, 8.028, 22.62], [3.612, 8.074, 20.437], [7.886, 1.024, 24.196], [1.164, 1.023, 22.815], [0.051, 9.771, 23.1], [10.283, 6.186, 20.926], [8.937, 4.547, 20.526], [2.515, 2.743, 20.61], [5.298, 2.773, 23.098], [4.783, 7.803, 15.595], [10.273, 2.826, 20.944], [10.452, 1.098, 19.057], [1.162, 4.524, 22.819], [1.489, 6.271, 24.637], [3.932, 6.274, 24.573], [10.277, 9.77, 20.904], [6.737, 9.774, 24.625], [5.457, 4.474, 11.441], [5.024, 9.809, 20.975], [9.134, 4.53, 22.614], [3.885, 4.528, 22.617], [9.177, 6.273, 24.578], [7.035, 2.955, 17.08], [1.164, 8.018, 22.818], [6.393, 9.731, 19.409], [5.298, 9.774, 23.101], [6.334, 6.38, 19.277], [7.776, 2.679, 20.378], [6.414, 8.025, 22.808], [2.55, 4.745, 16.451], [2.691, 1.525, 16.972], [4.668, 9.969, 14.461], [2.524, 9.861, 20.578], [6.689, 6.372, 17.09], [2.361, 4.515, 18.777], [5.802, 2.897, 15.173], [6.002, 6.664, 15.518], [5.06, 8.1, 19.028], [8.952, 0.381, 16.564], [8.504, 4.758, 16.924], [3.38, 3.81, 12.597], [7.306, 7.192, 14.414], [1.032, 6.272, 17.066], [1.59, 8.283, 16.025], [10.287, 7.952, 19.121], [2.689, 0.239, 15.932], [4.053, 2.488, 16.666], [1.34, 2.654, 16.964]]}, "structure_after_r2SCAN": {"cell_angstrom": [10.5, 10.5, 30.0], "elements": "O O O O O Si Si O O O O O O O Si O O Si O O O Si Si Si Si O O Si O O O Si O Si O O O O O O O Si O O O Si O Si O O Si Si O O Si O Si O O Si Si O O O Si O Si O O Si O Si O O O O Hf Hf O Hf Hf O O O O O O O O Hf O O Hf Hf O Hf O Hf Hf O O O Hf O Hf Hf O Hf O Hf O O O O Hf O Hf Hf O Hf O Hf O Hf O O O O O O O O O O O O O O O Hf Hf Hf O O Pb V Pb O O O Pb V O Pb Pb O O O Pb O O O O", "tags": "0001000011000001111000010111010011111001001001101011111011010011100111102112122122111112222121222111112112221121221212221112111222121122212121121111111111111111111", "positions_angstrom": [[8.595, 2.858, 5.363], [7.49, 2.323, 7.673], [4.572, 2.184, 7.957], [4.742, 6.595, 12.095], [8.938, 7.068, 8.614], [7.246, 3.088, 6.264], [4.482, 1.883, 6.368], [7.182, 4.684, 6.546], [7.829, 3.384, 11.94], [4.925, 0.143, 9.527], [0.291, 10.341, 8.027], [3.583, 8.041, 5.911], [9.866, 8.601, 6.321], [5.073, 6.066, 6.475], [10.054, 2.414, 5.965], [10.307, 4.651, 11.791], [2.309, 5.865, 12.098], [4.889, 1.747, 9.442], [3.658, 2.235, 10.388], [5.875, 2.416, 5.684], [7.478, 7.368, 6.513], [3.532, 6.531, 6.515], [8.811, 2.454, 8.595], [5.49, 7.844, 11.403], [6.568, 6.095, 7.05], [8.958, 3.694, 9.597], [2.496, 10.031, 10.557], [3.716, 2.327, 11.998], [2.935, 6.519, 8.036], [3.48, 4.983, 10.038], [10.207, 0.818, 5.627], [3.209, 9.513, 6.498], [7.474, 4.845, 18.489], [7.426, 8.7, 13.57], [0.166, 7.291, 11.814], [2.747, 1.186, 12.621], [9.0, 1.137, 9.518], [2.65, 5.409, 5.701], [6.499, 6.269, 8.67], [6.28, 2.376, 10.002], [4.184, 0.282, 6.123], [2.167, 3.931, 6.242], [1.012, 5.766, 9.766], [8.343, 9.506, 8.14], [10.048, 2.59, 7.575], [7.685, 6.744, 9.662], [5.347, 2.039, 12.36], [9.527, 10.202, 9.037], [8.204, 5.757, 10.809], [0.786, 3.398, 5.539], [3.872, 5.193, 11.639], [2.299, 10.148, 12.168], [9.84, 9.305, 10.328], [4.405, 8.308, 10.302], [0.873, 5.884, 11.392], [2.064, 4.099, 7.877], [3.718, 9.562, 9.587], [3.189, 9.152, 13.037], [1.741, 9.798, 5.903], [8.879, 4.33, 11.07], [8.673, 8.107, 7.345], [3.147, 9.31, 8.101], [8.811, 8.841, 12.756], [6.038, 8.882, 12.63], [10.134, 8.808, 11.823], [3.262, 2.797, 5.838], [2.335, 5.307, 8.947], [6.918, 7.827, 10.591], [7.358, 9.75, 14.779], [6.28, 3.118, 11.446], [0.718, 9.839, 12.49], [0.245, 10.005, 6.437], [3.782, 2.921, 24.081], [4.891, 2.958, 20.435], [4.944, 4.689, 18.487], [1.34, 2.92, 24.141], [8.807, 1.102, 19.969], [2.489, 4.669, 23.716], [8.989, 8.169, 22.127], [0.807, 9.803, 18.679], [-0.099, 6.419, 22.617], [9.03, 9.924, 24.077], [4.872, 6.419, 20.441], [2.385, 6.433, 20.111], [2.122, 8.219, 18.316], [0.169, 9.838, 16.706], [2.375, 1.14, 18.172], [9.029, 2.924, 24.08], [6.588, 2.921, 24.134], [2.488, 1.169, 23.715], [6.269, 1.172, 22.316], [7.399, 8.201, 18.532], [7.735, 4.671, 23.708], [3.545, 4.682, 19.965], [1.34, 9.918, 24.14], [-0.097, 2.921, 22.611], [8.992, 1.178, 22.123], [0.883, 2.986, 18.756], [3.63, 1.181, 19.997], [5.134, 1.176, 18.559], [7.591, 6.429, 20.345], [10.096, 4.612, 18.413], [2.488, 8.168, 23.717], [5.19, 5.147, 14.768], [0.926, 6.472, 18.647], [5.151, 6.422, 22.607], [6.265, 4.672, 22.317], [7.736, 8.17, 23.709], [7.738, 0.613, 18.184], [6.164, 3.02, 18.604], [3.741, 1.172, 22.129], [7.582, 9.939, 20.429], [6.589, 6.422, 24.132], [3.782, 9.924, 24.086], [8.739, 8.139, 20.066], [3.74, 8.175, 22.13], [3.465, 8.217, 19.95], [7.738, 1.172, 23.706], [1.017, 1.17, 22.325], [-0.096, 9.919, 22.61], [10.148, 6.321, 20.43], [8.802, 4.692, 20.049], [2.379, 2.875, 20.113], [5.151, 2.921, 22.608], [4.643, 7.839, 15.268], [10.149, 2.988, 20.457], [10.31, 1.24, 18.583], [1.015, 4.672, 22.33], [1.342, 6.419, 24.148], [3.784, 6.422, 24.084], [10.13, 9.906, 20.418], [6.59, 9.922, 24.135], [5.463, 4.463, 11.442], [4.88, 9.946, 20.488], [8.986, 4.677, 22.124], [3.738, 4.675, 22.127], [9.03, 6.42, 24.088], [6.946, 3.03, 16.709], [1.017, 8.166, 22.328], [6.254, 9.867, 18.93], [5.15, 9.922, 22.611], [6.19, 6.515, 18.83], [7.646, 2.809, 19.949], [6.267, 8.172, 22.318], [2.352, 4.856, 15.933], [2.456, 1.61, 16.482], [4.648, 10.005, 14.39], [2.38, 10.014, 20.096], [6.524, 6.415, 16.691], [2.19, 4.659, 18.298], [5.661, 2.94, 14.869], [5.823, 6.666, 15.146], [4.907, 8.236, 18.545], [8.842, 0.609, 16.138], [8.413, 4.819, 16.483], [3.39, 3.789, 12.574], [7.214, 7.149, 14.124], [0.899, 6.433, 16.583], [1.265, 8.43, 15.408], [10.125, 8.089, 18.626], [2.471, 0.28, 15.491], [3.827, 2.557, 16.215], [1.121, 2.764, 16.493]]}, "run_times": ["melt and quench of 2 cells with the learned potential PET-MAD, 64 runs (163 atoms): 3,244 to 5,828 s each on 4 vCPUs (AMD EPYC, Intel Xeon).", "r²SCAN relaxation, 127 runs (163 atoms): 108 to 819 s each on 16 vCPUs (AMD EPYC, Intel Xeon).", "HSE06 single point, 4 runs (163 atoms): 756 to 891 s each on 16 vCPUs (AMD EPYC)."]}